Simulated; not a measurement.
{"formula": "Ca2MgAl2Si3O12", "space_group": "P-1", "property": "band gap", "method": {"name": "HSE06, without phonons or spin–orbit coupling, but for the values that name the coupling", "program": "dft"}, "notes": ["HSE06's band edges were sought on its k-mesh, at points where the ground state's bands lie at or near their edges, and where its own levels pointed to a narrower gap. So a place that symmetry doesn't fix is usually taken from those bands, and is only rough.", "Coordinates of k are in the reciprocal axes of the conventional cell."], "caution": "The crystal's structure or ground state is in some doubt; see the notes after the results.", "values": {"band_gap_eV": 6.91, "gap_type": "indirect, but nearly direct", "valence_top_at": "near k = (−0.19, 0.21, 0.13)", "conduction_bottom_at": "Γ", "least_direct_gap_eV": 6.92, "least_direct_gap_at": "Γ", "band_gap_with_spin_orbit_eV": 6.91}, "structure": {"cell": {"a": 6.505, "b": 6.546, "c": 10.558, "alpha": 78.29, "beta": 77.72, "gamma": 84.21}, "sites": [["Ca", "2i", 0.1887, 0.3094, 0.3766], ["Ca", "2i", 0.1953, 0.2963, 0.8707], ["Mg", "2i", 0.4049, 0.0947, 0.1257], ["Al", "2i", 0.314, 0.6105, 0.6079], ["Al", "2i", 0.4115, 0.0844, 0.6212], ["Si", "2i", 0.1147, 0.8113, 0.3624], ["Si", "2i", 0.1221, 0.7996, 0.8608], ["Si", "2i", 0.3076, 0.6238, 0.1139], ["O", "2i", 0.1096, 0.1059, 0.0896], ["O", "2i", 0.1233, 0.096, 0.5943], ["O", "2i", 0.1234, 0.6821, 0.2411], ["O", "2i", 0.1269, 0.6518, 0.7529], ["O", "2i", 0.1574, 0.6303, 0.4877], ["O", "2i", 0.1737, 0.6324, 0.9956], ["O", "2i", 0.2997, 0.9739, 0.3239], ["O", "2i", 0.3054, 0.9663, 0.806], ["O", "2i", 0.3885, 0.3903, 0.1647], ["O", "2i", 0.395, 0.3516, 0.6534], ["O", "2i", 0.4769, 0.7989, 0.0698], ["O", "2i", 0.4806, 0.8192, 0.5636]], "relaxed_in": "r²SCAN", "starting_structure": "a calculated one from the Materials Project"}, "ground_state": {"method": "r²SCAN", "program": "dft", "energy_above_hull_meV_per_atom": 6, "band_gap_eV": 5.86, "magnetic_order": "none"}, "notes_on_the_results": {"notes": ["At their nearest, the two edges' k-points lie 0.30 Å⁻¹ apart.", "Spin–orbit coupling doesn't change the gap in r²SCAN on this structure, and so is taken not to change HSE06's.", "The remaining notes are on the crystal's structure and ground state.", "Learned potentials relaxed some other structures of this formula and put them higher, and DFT didn't calculate them, so one may still be lower."], "on_the_method": {"known_error": "In our tests on 19 crystals other than halides to which it gave over 6 eV, HSE06 missed the measured gap, mostly an edge of absorption, by 0.65 eV on average, and was usually too narrow."}}, "run_times": {"this_property": ["HSE06 single point with band energies (40 atoms, 18 k-points, bands at 7 k-points): 37 s on 16 vCPUs (AMD EPYC).", "r²SCAN+SOC single point with band energies (40 atoms, 24 k-points, with a search for the band edges over many further k-points): 38 s on 16 vCPUs (AMD EPYC).", "Together these used 20 vCPU-minutes.", "Of these, the runs added for a study of the band edges with spin–orbit coupling (methods run: r²SCAN+SOC) used 10 vCPU-minutes.", "A calculation may also rest on runs that weren't added for it."]}}